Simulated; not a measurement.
{"formula": "DyCuS2", "space_group": "Pnma", "property": "lattice thermal conductivity", "of": {"temperature_K": 300}, "method": {"name": "the phonons' Boltzmann equation with three-phonon, four-phonon and isotope scattering, and wave-like tunnelling between branches, on forces from r²SCAN", "program": "Our DFT code, phono3py 4.13 and FourPhonon 1.3, with our own scripts for the force constants", "known_error": "In our test of r²SCAN near 300 K on 7 crystals with such strongly damped phonons, it was typically a factor of 1.4 from the measured value, and mostly too low."}, "notes": ["The conductivity is a mean over directions, for the perfect lattice as it is at 0 K, whether or not that survives to this temperature.", "The force constants were fitted to the forces in 86 randomly displaced supercells, with Born charges found by perturbation theory in our DFT code with r²SCAN.", "The strongest bonds set the cubic forces' share, which says little of a loosely held atom.", "The carriers' medians are weighted by the heat that each mode carries, and that of the free path needn't be the product of the other two. These medians follow whichever modes still carry the heat, so more scattering can raise them.", "Branches are counted from the lowest at each wavevector.", "The phonons' mesh has 585 wavevectors, and a listed mode's share of the heat is that of all its equivalent wavevectors together. The modes nearest Γ also stand for the longer waves that the mesh misses, so their shares, and those of the lowest frequencies, depend on the mesh. The four-phonon rates are sampled at random, so the lifetime and share of a mode that is scattered mostly that way can be far off.", "Tunnelling between branches is in the conductivity, and is left out of the shares of the heat and of the medians.", "The 4f levels of Dy, which scatter phonons and hold heat in a real crystal, are left out.", "An element's sites are numbered in the order in which the structure lists them.", "Wavevectors q are in the reciprocal axes of the conventional cell.", "Our tests of these vibrations against measurement had no crystal with a partly filled 4f shell in the core.", "The remaining notes are on the crystal's structure and ground state.", "Dy is calculated as trivalent, with its 4f electrons held in the core, so their moment and levels are left out. Its PAW file is pslibrary's, regenerated with an added f projector that was set by agreement with VASP.", "r²SCAN puts Cu's and Ag's filled d levels too high, so such a compound's gap is typically 0.6 to 1.1 eV too narrow, and can close."], "caution": "Some of these results are doubtful; see the notes after them.", "values": {"conductivity_W_per_m_K": 2.1, "conductivity_by_axis_W_per_m_K": {"a": 2.0, "b": 2.5, "c": 1.8}, "isotopically_pure_conductivity_W_per_m_K": 2.1, "conductivity_in_100_nm_grains_W_per_m_K": 1.4, "conductivity_by_axis_within_one_100_nm_grain_W_per_m_K": {"a": 1.2, "b": 2.0, "c": 1.2}, "frequency_below_which_heat_is_carried_in_100_nm_grains_cm-1": {"50%": 44, "90%": 123}, "percent_of_heat_by_the_lowest_three_branches_in_100_nm_grains": 57, "lattice_thermal_diffusivity_mm2_per_s": 1.1, "isochoric_heat_capacity_MJ_per_m3_K": 1.87, "heat_carriers": {"median_free_path_nm": 37, "median_speed_km_per_s": 2.1, "median_lifetime_ps": 15, "percent_of_heat_capacity_that_carries_half_the_heat": 0.55}, "frequency_below_which_heat_is_carried_cm-1": {"50%": 37, "90%": 81}, "percent_of_heat_by_frequency_cm-1": {"0 to 20": 14, "20 to 40": 43, "40 to 60": 24, "60 to 80": 8, "80 to 100": 2, "100 to 120": 2, "120 to 140": 2, "over 140": 5}, "percent_of_heat_by_branch": {"1": 19, "2": 26, "3": 20, "4": 12, "5": 7, "6": 2, "7 to 48": 13}, "modes_that_carry_the_most_heat": [{"branch": 3, "at": "q = (1/5, 0, 0)", "equivalent_wavevectors": 2, "frequency_cm-1": 22, "speed_km_per_s": 4.3, "lifetime_ps": 66, "percent_of_heat": 4.1}, {"branch": 3, "at": "q = (0, 0, 1/9)", "equivalent_wavevectors": 2, "frequency_cm-1": 28, "speed_km_per_s": 4.7, "lifetime_ps": 40, "percent_of_heat": 3.8}, {"branch": 1, "at": "q = (1/5, 0, 0)", "equivalent_wavevectors": 2, "frequency_cm-1": 10, "speed_km_per_s": 1.9, "lifetime_ps": 280, "percent_of_heat": 3.5}, {"branch": 4, "at": "q = (1/5, 0, 1/9)", "equivalent_wavevectors": 4, "frequency_cm-1": 37, "speed_km_per_s": 4.5, "lifetime_ps": 24, "percent_of_heat": 3.3}, {"branch": 2, "at": "q = (0, 1/13, 0)", "equivalent_wavevectors": 2, "frequency_cm-1": 14, "speed_km_per_s": 2.1, "lifetime_ps": 130, "percent_of_heat": 3.0}, {"branch": 2, "at": "q = (1/5, 1/13, 0)", "equivalent_wavevectors": 4, "frequency_cm-1": 20, "speed_km_per_s": 2.5, "lifetime_ps": 56, "percent_of_heat": 2.5}, {"branch": 2, "at": "q = (1/5, 0, 1/9)", "equivalent_wavevectors": 4, "frequency_cm-1": 18, "speed_km_per_s": 2.2, "lifetime_ps": 66, "percent_of_heat": 2.2}, {"branch": 3, "at": "q = (1/5, 1/13, 0)", "equivalent_wavevectors": 4, "frequency_cm-1": 35, "speed_km_per_s": 4.1, "lifetime_ps": 17, "percent_of_heat": 2.1}], "heat_capacity_weighted_anharmonic_linewidth_percent_of_frequency": 4.8, "that_linewidth_without_four_phonon_scattering_percent": 3.1, "cubic_forces_at_classical_thermal_displacements_percent_of_harmonic": 22, "four_phonon_percent_of_heat_carrying_phonons_scattering": 18, "tunnelling_percent_of_conductivity": 9}, "structure": {"cell": {"a": 13.416, "b": 3.94, "c": 6.238}, "sites": [["Dy", "4c", 0.1342, 0.25, 0.0013], ["Cu", "4c", 0.4567, 0.25, 0.124], ["S", "4c", 0.2973, 0.25, 0.2565], ["S", "4c", 0.4607, 0.25, 0.7467]], "relaxed_in": "r²SCAN", "starting_structure": "a measured one from the Crystallography Open Database"}, "ground_state": {"method": "r²SCAN", "program": "our DFT code", "energy_above_hull_meV_per_atom": 0, "magnetic_order_without_4f_moments": "none"}, "notes_on_the_results": {"notes": ["The conductivity would be 29% higher without four-phonon scattering, and 1% lower in the relaxation-time approximation.", "Our own correction for the longest sound waves, which phono3py's mesh samples poorly, gives 13% of the conductivity.", "The grains' walls are taken to scatter every phonon. The conductivity in grains includes 0.19 W/(m K) of tunnelling, which was calculated again with the walls' scattering added to the modes' widths. The values by axis within one grain include tunnelling.", "Tunnelling isn't calculated again for the mean values without four-phonon scattering and with one isotope of each element, but is held at 0.19 W/(m K).", "By the fitted force constants, the lowest optical mode at Γ is 33 cm⁻¹, moving the atoms mostly along b, with 54% of its kinetic energy on Dy, 28% on Cu and 18% on S; and the lowest mode of the waves that double the cell, at q = (1/2, 0, 0), is 23 cm⁻¹, moving the atoms mostly along b, with 56% of its kinetic energy on Dy, 24% on Cu and 20% on S (10% on S2). Under 40 cm⁻¹ the fit can be off by tens of cm⁻¹, and can hide a weak instability. A mode can be low because its atoms are heavy, so these shares needn't show which atom is held most loosely.", "At 300 K its phonons are strongly damped. Heat then also shifts their frequencies, which is left out, and can change the value by a third or more.", "A separate calculation of its harmonic spectrum, by frozen waves, found no imaginary mode at its own wavevectors."]}, "run_times": {"this_property": ["Drawing of randomly displaced supercells: 1 s on 4 vCPUs (AMD EPYC).", "Our DFT code, r²SCAN single point, 90 runs: from 13 s (64 atoms, 5 k-points) to 61 s (80 atoms, 16 k-points) on 16 vCPUs (AMD EPYC), summing to 39 min.", "Our DFT code, r²SCAN DFPT permittivity and Born charges with their ground state (16 atoms, 48 k-points, 384-point k-mesh for the field's response in a reduced basis): 3.6 min on 16 vCPUs (AMD EPYC).", "phono3py and FourPhonon, phonon Boltzmann transport with three-phonon scattering and randomly sampled four-phonon processes, after a fit of force constants to given forces (16 atoms, 585 three-phonon q-points): 5.8 min on 16 vCPUs (AMD EPYC).", "Together these used 13 vCPU-hours."]}}